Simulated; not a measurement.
{"formula": "AgAu5In", "space_group": "C2/c", "property": "orbital make-up of the electronic states", "method": {"name": "r²SCAN, with Löwdin's projections of the states", "program": "our DFT code", "known_error": "In our tests on 61 crystals, our DFT code and VASP agreed within 0.05 eV on a centre and 1 point on a share nine times in ten, but another choice of orbitals often changes a share by 10 to 60% of itself, and typically moves a centre by 0.1 eV, or by 0.3 for an early metal's d and 0.7 for a metal's p."}, "notes": ["Our DFT code projects the states on free atoms' orbitals, made orthogonal by Löwdin's method, and our own script averages over energy, so counts and shares are approximate.", "A shell's centre is the mean energy of the middle 80% of its filled states, over all its element's atoms, and its marks are the means around their 10% and 90% points. Its count includes its share of the bonds, so a formally empty shell has one too.", "Energies are from the Fermi level, and states are counted down to −12 eV, or −17 for In 5s and In 5p. A shell may have gaps between its marks, so its centre is a mean and needn't be a level. Weight in a distant band can pull a mark far out, and the centre too.", "Densities of states are of both spins, and are converged to about 5%, except beside narrow peaks and in dips. Those at the Fermi level are averaged over about 0.1 eV, so beside a steep edge they take in its tail.", "These states are calculated without spin–orbit coupling, which would split Au 5d and In 5p."], "caution": "Some of these results are doubtful; see the notes after them.", "structure": {"cell": {"a": 9.635, "b": 10.844, "c": 5.608, "beta": 112.9}, "sites": [["Ag", "4c", 0.25, 0.25, 0], ["Au", "4e", 0, 0.6116, 0.25], ["Au", "8f", 0.0163, 0.1321, 0.5136], ["Au", "8f", 0.2492, 0.0209, 0.3691], ["In", "4e", 0, 0.3507, 0.25]], "relaxed_in": "r²SCAN", "starting_structure": "a calculated one from the Alexandria database"}, "values": {"filled_shells": {"Ag 4d": {"electrons_per_atom": 9.9, "centre_eV": -4.45, "lower_mark_eV": -6.1, "upper_mark_eV": -3.0}, "Au 5d": {"electrons_per_atom": 9.7, "centre_eV": -4.46, "lower_mark_eV": -6.3, "upper_mark_eV": -2.7}, "In 5s": {"electrons_per_atom": 1.4, "centre_eV": -5.82, "lower_mark_eV": -8.8, "upper_mark_eV": -1.0}, "In 5p": {"electrons_per_atom": 2.3, "centre_eV": -3.96, "lower_mark_eV": -7.2, "upper_mark_eV": -0.5}}, "states_at_the_fermi_level_per_eV_per_atom": 0.31, "mean_states_per_eV_per_atom_in_ranges_from_the_fermi_level": {"−1.5 to 0 eV": 0.29, "−0.3 to 0 eV": 0.29, "0 to 0.3 eV": 0.34, "0 to 1.5 eV": 0.29}, "shares_at_the_fermi_level_percent": {"In 5p": 23, "Au 5d": 20, "In 5s": 7, "Ag 4d": 2, "the rest": 47}, "states_at_the_fermi_level_per_eV_per_atom_of_its_element": {"Ag 4d": 0.047, "Au 5d": 0.089, "In 5s": 0.15, "In 5p": 0.51}}, "ground_state": {"method": "r²SCAN", "program": "our DFT code", "energy_above_hull_meV_per_atom": 60, "magnetic_order": "none"}, "notes_on_the_results": {"notes": ["Within 1.5 eV of the Fermi level the density of states, per eV and atom and averaged over about 0.1 eV, is highest (0.34) at +0.15 eV. Within 1.5 eV of the Fermi level it is lowest (0.25) at −0.40 eV.", "The rest of the states lies in shells that aren't named, such as most elements' outer s, or in no orbital, as between the atoms. At the Fermi level it is so large that the named shells are a poor description. Most metals' empty p shells aren't projected on, so their neighbours' counts and shares take in part of that weight."]}, "run_times": {"this_property": ["Our DFT code, r²SCAN single point with density of states (14 atoms, 175 k-points, 1,300-point k-mesh for the density of states): 1.9 min on 16 vCPUs (Intel Xeon)."]}}